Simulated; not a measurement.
{"formula": "NaSnP", "space_group": "P6_3mc", "property": "lattice thermal conductivity", "of": {"temperature_K": 600}, "method": {"name": "the phonons' Boltzmann equation with three-phonon, four-phonon and isotope scattering, and wave-like tunnelling between branches, on forces from r²SCAN+rVV10", "program": "The DFT code, phono3py 4.13 and FourPhonon 1.3, with our own scripts for the force constants", "known_error": "In our test of r²SCAN+rVV10 near 300 K on 14 crystals of layers or chains, and none of molecules, it was typically a factor of 1.4 from the measured value, and mostly too high."}, "notes": ["The crystal is taken as perfectly ordered, and any mixing of its elements on one kind of site, as in a solid solution, would usually lower the conductivity, and greatly if their masses differ widely.", "The conductivity is a mean over directions, for the perfect lattice as it is at 0 K, whether or not that survives to this temperature.", "The force constants were fitted to the forces in 124 randomly displaced supercells, with Born charges found by perturbation theory with r²SCAN.", "Across weak bonds the value is the least sure: in three layered crystals, other random supercells moved it by 11 to 24%, and the ratio of the best direction to the worst by up to 37%.", "The strongest bonds set the cubic forces' share, which says little of a loosely held atom.", "The carriers' medians are weighted by the heat that each mode carries, and that of the free path needn't be the product of the other two. These medians follow whichever modes still carry the heat, so more scattering can raise them.", "The carriers' speed along a direction is only its part that way, and the figures that name no direction are of the mean.", "Branches are counted from the lowest at each wavevector.", "The phonons' mesh has 2,527 wavevectors, and a listed mode's share of the heat is that of all its equivalent wavevectors together. The modes nearest Γ also stand for the longer waves that the mesh misses, so their shares, and those of the lowest frequencies, depend on the mesh. The four-phonon rates are sampled at random, so the lifetime and share of a mode that is scattered mostly that way can be far off.", "Tunnelling between branches is in the conductivity, and is left out of the shares of the heat and of the medians.", "Wavevectors q are in the reciprocal axes of the conventional cell.", "The values leave out spin–orbit coupling."], "caution": "Some of these results are doubtful; see the notes after them.", "values": {"conductivity_W_per_m_K": 1.8, "conductivity_by_axis_W_per_m_K": {"a": 2.3, "b": 2.3, "c": 0.77}, "isotopically_pure_conductivity_W_per_m_K": 1.8, "conductivity_in_100_nm_grains_W_per_m_K": 1.5, "conductivity_by_axis_within_one_100_nm_grain_W_per_m_K": {"a": 1.9, "b": 1.9, "c": 0.61}, "frequency_below_which_heat_is_carried_in_100_nm_grains_cm-1": {"50%": 63, "90%": 89}, "percent_of_heat_by_the_lowest_three_branches_in_100_nm_grains": 55, "lattice_thermal_diffusivity_mm2_per_s": 1.1, "isochoric_heat_capacity_MJ_per_m3_K": 1.62, "heat_carriers": {"median_free_path_nm": 11, "median_speed_km_per_s": 2.0, "median_lifetime_ps": 5.3, "percent_of_heat_capacity_that_carries_half_the_heat": 2.6}, "heat_carriers_along_the_best_direction": {"median_speed_km_per_s": 1.6, "median_lifetime_ps": 5.3, "percent_of_heat_capacity_that_carries_half_the_heat": 1.7}, "heat_carriers_along_the_worst_direction": {"median_speed_km_per_s": 1.3, "median_lifetime_ps": 5.6, "percent_of_heat_capacity_that_carries_half_the_heat": 0.58}, "frequency_below_which_heat_is_carried_cm-1": {"50%": 60, "90%": 87}, "percent_of_heat_by_frequency_cm-1": {"0 to 20": 10, "20 to 30": 13, "30 to 40": 4, "40 to 50": 12, "50 to 60": 11, "60 to 70": 18, "70 to 80": 15, "80 to 90": 9, "90 to 100": 4, "over 100": 4}, "percent_of_heat_by_branch": {"1": 11, "2": 21, "3": 29, "4": 15, "5": 12, "6": 10, "7 to 18": 3}, "modes_that_carry_the_most_heat": [{"branch": 3, "at": "q = (1/19, 0, 0)", "equivalent_wavevectors": 6, "frequency_cm-1": 25, "speed_km_per_s": 4.6, "lifetime_ps": 34, "percent_of_heat": 5.3}, {"branch": 2, "at": "q = (1/19, 0, 0)", "equivalent_wavevectors": 6, "frequency_cm-1": 16, "speed_km_per_s": 2.9, "lifetime_ps": 61, "percent_of_heat": 3.8}, {"branch": 3, "at": "q = (1/19, 0, 1/7)", "equivalent_wavevectors": 12, "frequency_cm-1": 28, "speed_km_per_s": 4.3, "lifetime_ps": 10, "percent_of_heat": 2.3}, {"branch": 3, "at": "q = (0, 0, 1/7)", "equivalent_wavevectors": 2, "frequency_cm-1": 14, "speed_km_per_s": 3.4, "lifetime_ps": 73, "percent_of_heat": 1.7}, {"branch": 2, "at": "q = (1/19, 0, 1/7)", "equivalent_wavevectors": 12, "frequency_cm-1": 18, "speed_km_per_s": 2.7, "lifetime_ps": 18, "percent_of_heat": 1.6}, {"branch": 5, "at": "q = (2/19, 1/19, 1/7)", "equivalent_wavevectors": 24, "frequency_cm-1": 61, "speed_km_per_s": 3.4, "lifetime_ps": 7.3, "percent_of_heat": 1.5}, {"branch": 1, "at": "q = (1/19, 0, 1/7)", "equivalent_wavevectors": 12, "frequency_cm-1": 15, "speed_km_per_s": 2.2, "lifetime_ps": 24, "percent_of_heat": 1.5}, {"branch": 3, "at": "q = (1/19, 1/19, 1/7)", "equivalent_wavevectors": 12, "frequency_cm-1": 43, "speed_km_per_s": 4.0, "lifetime_ps": 7.7, "percent_of_heat": 1.2}], "heat_capacity_weighted_anharmonic_linewidth_percent_of_frequency": 7.2, "that_linewidth_without_four_phonon_scattering_percent": 4.5, "cubic_forces_at_classical_thermal_displacements_percent_of_harmonic": 29, "four_phonon_percent_of_heat_carrying_phonons_scattering": 26, "tunnelling_percent_of_conductivity": 6}, "structure": {"cell": {"a": 3.887, "c": 11.529}, "sites": [["Na", "2b", "1/3", "2/3", 0], ["Sn", "2a", 0, 0, 0.2215], ["P", "2b", "1/3", "2/3", 0.3353]], "relaxed_in": "r²SCAN+rVV10", "starting_structure": "a calculated one from the Materials Project"}, "ground_state": {"method": "r²SCAN+rVV10", "program": "dft", "energy_above_hull_meV_per_atom": 0, "magnetic_order": "none"}, "notes_on_the_results": {"notes": ["The conductivity would be 37% higher without four-phonon scattering, and unchanged in the relaxation-time approximation.", "Our own correction for the longest sound waves, which phono3py's mesh samples poorly, gives 7% of the conductivity.", "The grains' walls are taken to scatter every phonon. The conductivity in grains includes 0.11 W/(m K) of tunnelling, which was calculated again with the walls' scattering added to the modes' widths. The values by axis within one grain include tunnelling.", "Tunnelling isn't calculated again for the mean values without four-phonon scattering and with one isotope of each element, but is held at 0.11 W/(m K).", "By the fitted force constants, the lowest optical mode at Γ is 39 cm⁻¹, moving the atoms mostly perpendicular to c, with 76% of its kinetic energy on Sn and 19% on P; and the lowest mode of the waves that double the cell, at A, is 27 cm⁻¹, moving the atoms mostly perpendicular to c, with 72% of its kinetic energy on Sn and 18% on P. Under 40 cm⁻¹ the fit can be off by tens of cm⁻¹, and can hide a weak instability. A mode can be low because its atoms are heavy, so these shares needn't show which atom is held most loosely.", "At 600 K its phonons are strongly damped. Heat then also shifts their frequencies, which is left out, and can change the value by a third or more.", "A separate calculation of its harmonic spectrum, by frozen waves, found no imaginary mode at its own wavevectors.", "The remaining notes are on the crystal's structure and ground state.", "At its size, the gap in r²SCAN+rVV10 is typically 20 to 40% too narrow, by our tests, and can be under half the real one."]}, "run_times": {"this_property": ["Drawing of randomly displaced supercells: 1 s on 4 vCPUs (Intel Xeon).", "r²SCAN+rVV10 single point, 98 runs: from 5 s (18 atoms, 32 k-points) to 13 s (30 atoms, 24 k-points) on 16 vCPUs (AMD EPYC), summing to 13 min.", "r²SCAN+rVV10 single point, 30 runs (18 atoms): from 11 s to 15 s (both of those: 18 k-points) on 4 vCPUs (AMD EPYC), summing to 6.8 min.", "r²SCAN DFPT permittivity and Born charges with their ground state (6 atoms, 147 k-points, 243-point k-mesh for the density and further k-points of its own for the field's response): 42 s on 4 vCPUs (AMD EPYC).", "phono3py and FourPhonon, phonon Boltzmann transport with three-phonon scattering and randomly sampled four-phonon processes, after a fit of force constants to given forces (6 atoms, 2,527 three-phonon q-points): 4.7 min on 16 vCPUs (Intel Xeon).", "Together these used 5.2 vCPU-hours."]}}